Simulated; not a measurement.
{"formula": "KLi3TiO4", "space_group": "P-1", "property": "effective masses", "method": {"name": "r²SCAN without spin–orbit coupling or phonons, as the bare bands' conductivity masses, averaged over each edge's carriers at 300 K", "program": "The DFT code and BoltzTraP2 26.3.1"}, "notes": ["A carrier's mass is the harmonic mean over directions.", "The distance to the next band is the least at one k-point, among the states within 0.1 eV of the edge.", "A density-of-states mass gives the effective density of states at 300 K, and can lie under the conductivity mass where a band isn't parabolic.", "Values are capped at 50 mₑ. A heavier mass is only rough, and the interpolation's noise can make it far too light.", "Coordinates of k are in the reciprocal axes of the conventional cell.", "The remaining notes are on the crystal's structure and ground state.", "In a wide-gap oxide of Ti, V, Nb, Ta, Mo or W, the gap in r²SCAN is typically 0 to 15% below the measured edge of absorption, by our tests."], "caution": "Some of these results are doubtful; see the notes after them.", "values": {"electron_mass_mₑ": 29, "electron_masses_by_direction_mₑ": {"at 25° from [1−11]": 18, "at 16° from [11−1]": 30, "at 10° from [1−1−1]": "over 50"}, "electron_density_of_states_mass_mₑ": 17, "effective_density_of_conduction_states_at_300_K_per_cm3": 1.7e+21, "conduction_bottom_at": "near k = (−0.03, 0.25, 0.42)", "distance_to_the_next_conduction_band_eV": 0.0, "hole_mass_mₑ": 5.9, "hole_masses_by_direction_mₑ": {"at 17° from [1−10]": 4.2, "at 25° from [11−1]": 6.3, "at 9° from [011]": 9.1}, "hole_density_of_states_mass_mₑ": 6.6, "effective_density_of_valence_states_at_300_K_per_cm3": 4.2e+20, "valence_top_at": "near k = (0.14, 0.31, 0.52)", "distance_to_the_next_valence_band_eV": 0.01}, "structure": {"cell": {"a": 5.892, "b": 7.509, "c": 9.995, "alpha": 83.3, "beta": 76.51, "gamma": 79.53}, "sites": [["K", "2i", -0.0049, 0.3806, 0.3866], ["K", "2i", 0.0373, 0.1385, 0.1272], ["Li", "2i", 0.1893, 0.4489, 0.8979], ["Li", "2i", 0.1753, 0.9445, 0.3969], ["Li", "2i", 0.1888, 0.1831, 0.6467], ["Li", "2i", 0.4373, 0.0487, 0.8777], ["Li", "2i", 0.4616, 0.5694, 0.3747], ["Li", "2i", 0.466, 0.3113, 0.1176], ["Ti", "2i", 0.1678, 0.7007, 0.1485], ["Ti", "2i", 0.4492, 0.7952, 0.632], ["O", "2i", 0.141, 0.2052, 0.8485], ["O", "2i", 0.1765, 0.7066, 0.3291], ["O", "2i", 0.1867, 0.9438, 0.5921], ["O", "2i", 0.1859, 0.4753, 0.0921], ["O", "2i", 0.3536, 0.6121, 0.7581], ["O", "2i", 0.3631, 0.8397, 0.0294], ["O", "2i", 0.3746, 0.3332, 0.5111], ["O", "2i", 0.3813, 0.102, 0.2766]], "relaxed_in": "r²SCAN", "starting_structure": "a calculated one from the Materials Project"}, "ground_state": {"method": "r²SCAN", "program": "dft", "energy_above_hull_meV_per_atom": 0, "magnetic_order": "none"}, "notes_on_the_results": {"notes": ["Electrons, whose edge lies at a point near k = (−0.03, 0.25, 0.42): 18.2 mₑ at 25° from [1−11], 29.6 at 16° from [11−1] and 71 at 10° from [1−1−1], with a harmonic mean of 29.1. Their density-of-states mass, with all bands and valleys, is 16.6 mₑ. At the edge's own wavevector, the next band lies 0.09 eV higher. Among the states within 0.1 eV of the edge, that vertical distance falls to zero.", "HSE06 puts the conduction bottom at Γ, so the electrons' masses may differ from these."], "on_the_method": {"known_error": "We have no test on bands as narrow as its electrons' and holes', whose masses depend strongly on the functional, and whose real carriers often hop as small polarons."}}, "run_times": {"this_property": ["r²SCAN single point with band energies, 6 runs (36 atoms, 24 k-points): from 6 s (bands at 32 k-points) to 61 s (bands at 320 k-points) on 16 vCPUs, summing to 3.2 min.", "BoltzTraP2, band interpolation and Boltzmann transport (36 atoms, 19 bands, 350 irreducible k-points): 8 s on 4 vCPUs (Intel Xeon).", "Together these used 53 vCPU-minutes."]}}